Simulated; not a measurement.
{"formula": "SrCa2WO6", "space_group": "R3", "property": "piezoelectric response", "method": {"name": "r²SCAN, from the Berry phases and stresses of strained cells, the Born charges and the vibrations at Γ, at 0 K", "program": "dft", "known_error": "In our tests of r²SCAN on three crystals like wurtzite, d₃₃ was 2 to 20% from the measured one, and a soft crystal's coefficients, or those whose electrons' and atoms' parts largely cancel, can be much further off."}, "notes": ["The coefficients are the independent ones of one domain, in Voigt's notation, with x along a and y in the plane of a and b. e is for a held strain, and d for a free crystal. Both change sign in the inverted crystal.", "The values leave out spin–orbit coupling.", "The remaining notes are on the crystal's structure and ground state.", "In a wide-gap oxide of Ti, V, Nb, Ta, Mo or W, the gap in r²SCAN is typically 0 to 15% below the measured edge of absorption, by our tests.", "With spin–orbit coupling a gap in r²SCAN is usually too narrow, so it needn't be nearer the real one than the gap without."], "caution": "Some of these results are doubtful; see the notes after them.", "structure": {"cell": {"a": 5.742, "c": 14.937}, "sites": [["Sr", "3a", 0, 0, 0], ["Ca", "3a", 0, 0, 0.2203], ["Ca", "3a", 0, 0, 0.7256], ["W", "3a", 0, 0, 0.5159], ["O", "9b", 0.0668, 0.3649, 0.1183], ["O", "9b", 0.0734, 0.6706, 0.2679]], "relaxed_in": "r²SCAN", "starting_structure": "a calculated one from the Alexandria database"}, "values": {"largest_longitudinal_e_C_per_m2": 0.86, "largest_longitudinal_d_pC_per_N": 6.9, "largest_shear_d_pC_per_N": 12.5, "size_of_hydrostatic_d_pC_per_N": 5.3, "largest_longitudinal_g_mV_m_per_N": 50.5, "largest_thickness_coupling_k2_percent": 3.2, "largest_shear_thickness_coupling_k2_percent": 5.3, "largest_clamped_film_e31f_C_per_m2": 0.41, "largest_harvesting_figure_GPa": 1.3, "e_C_per_m2": {"e11": -0.17, "e14": 0.13, "e15": -0.55, "e22": -0.11, "e31": -0.31, "e33": -0.8}, "d_pC_per_N": {"d11": -0.1, "d14": 3.8, "d15": -11.9, "d22": -1.9, "d31": 0.4, "d33": -6.0}, "elastic_constants_GPa": {"C11": 203, "C12": 99.7, "C13": 70.3, "C33": 141, "C44": 47.3, "C14": 3.0, "C15": 14.2}}, "ground_state": {"method": "r²SCAN", "program": "dft", "energy_above_hull_meV_per_atom": 81, "magnetic_order": "none"}, "notes_on_the_results": {"notes": ["The longitudinal e is largest in size along (x, y, z) = (−0.44, −0.44, 0.78), at −0.86 C/m². Of that, −0.05 comes from the electrons with the atoms held, and −0.81 from the atoms' shifts, to which the vibration at 225 cm⁻¹ (72% Ca and 26% O, by kinetic energy) gives −0.42.", "A plate's most nearly longitudinal thickness vibration has a coupling k² of up to 3.2%, with the plate's normal along (x, y, z) = (0.08, 0.40, 0.91). Along it, the static permittivity with the cell held is 15.5, and the stiffness against stretching is 147 GPa. A shear thickness vibration's k² is up to 5.3%, with the normal along (x, y, z) = (0.47, 0.88, 0.06). Its motion is along (x, y, z) = (−0.16, 0.14, 0.98), with an e of 0.56 C/m² in size and a stiffness at zero field of 47.1 GPa. The static permittivity along that normal is 13.6.", "In a film that its substrate holds in the plane, the transverse coefficient e₃₁,f, which is the charge on its faces for a stretch in the plane, is up to 0.41 C/m² in size, with the film's normal along (x, y, z) = (0.00, 0.83, 0.56). With that normal, e₃₁,f is +0.41 C/m² for a stretch along (x, y, z) = (0.68, 0.41, −0.61), against +0.18 for one across that. Of the +0.41, −0.02 comes from the electrons with the atoms held, and +0.43 from the atoms' shifts, to which the vibration at 357 cm⁻¹ (80% O and 13% Ca, by kinetic energy) gives +0.35. The harvesting figure e₃₁,f²/ε is up to 1.3 GPa, with the normal along (x, y, z) = (0.00, 0.84, 0.54), where the film's relative permittivity is 14.9.", "In size, the largest longitudinal d is 6.9 pC/N, along (x, y, z) = (0.00, 0.69, 0.73). The largest voltage coefficient g of a plate with electrodes on its faces, which is d over the free crystal's permittivity, both along its normal, is 50.5 mV m/N, along (x, y, z) = (0.00, 0.74, 0.68). The largest shear coefficient of any cut is 12.5 pC/N in size, with the field along (x, y, z) = (1.00, 0.00, 0.03), and the shear in a plane that contains the field. The hydrostatic coefficient, which is the polarisation that an equal pressure on all sides gives, is 5.3 pC/N in size. For a field along the polar axis, in whichever sense gives the larger result, the least of the three principal strain coefficients is −0.4 pC/N. That is no further from zero than its error of 0.8 pC/N, so its sign isn't settled."]}, "run_times": {"this_property": ["r²SCAN DFPT Γ-point phonons, permittivity and Born charges with their ground state (10 atoms, 4×4×4 k-mesh, further k-points of its own for the field's response): 24 s on 16 vCPUs (Intel Xeon).", "r²SCAN single point with Berry-phase polarisation, 5 runs (10 atoms, 5×5×5 k-mesh): 7 to 25 s each on 4 vCPUs, summing to 72 s.", "Together these used 11 vCPU-minutes."]}}